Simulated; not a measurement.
{"formula": "Cs3Al2H9", "space_group": "P6_3/mmc", "property": "spin–orbit splittings at the band edges", "method": {"name": "r²SCAN with spin–orbit coupling", "program": "dft", "known_error": "In our tests on 11 semiconductors with no atom heavier than tellurium, r²SCAN's split-off energies were typically 5% under the measured ones (in Carrier and Wei, arXiv:cond-mat/0403409), while its gaps are usually too narrow, and its spin splittings have had only one test against measurement (Sakano et al., arXiv:1205.3005)."}, "notes": ["The bands, and so the gap, were made self-consistent with spin–orbit coupling, with no atom moved.", "The crystal has an inversion, which with time reversal keeps every level twofold, so no band's spins are split.", "Coordinates of k are in the reciprocal axes of the conventional cell.", "The remaining notes are on the crystal's structure and ground state.", "The gap in r²SCAN is typically 20 to 30% too narrow, by our tests."], "values": {"r²SCAN_gap_without_the_coupling_eV": 3.82, "r²SCAN_gap_with_the_coupling_eV": 3.82, "valence_top_at": "M", "conduction_bottom_at": "near k = (0, 0, 0.42)", "valence_spin_splitting_meV": 0, "valence_spin_splitting_coefficient_α_eV_Å": 0, "conduction_spin_splitting_meV": 0, "conduction_spin_splitting_coefficient_α_eV_Å": 0}, "structure": {"cell": {"a": 6.261, "c": 14.815}, "sites": [["Cs", "2b", 0, 0, 0.25], ["Cs", "4f", "1/3", "2/3", 0.0822], ["Al", "4f", "1/3", "2/3", 0.6626], ["H", "6h", 0.5444, 0.0888, 0.25], ["H", "12k", 0.1981, 0.3962, 0.6069]], "relaxed_in": "r²SCAN", "starting_structure": "a calculated one from the Alexandria database"}, "ground_state": {"method": "r²SCAN", "program": "dft", "energy_above_hull_meV_per_atom": 0, "magnetic_order": "none"}, "notes_on_the_results": {"notes": ["Without the coupling, neither edge is a threefold level that lies clear of the other bands, so no split-off energy is given."]}, "run_times": {"this_property": ["r²SCAN+SOC single point with band energies (28 atoms, 32 k-points, with a search for the band edges over many further k-points): 7 s on 16 vCPUs (AMD EPYC)."]}}